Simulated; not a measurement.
{"formula": "Pd5Ga3", "space_group": "Pbam", "property": "electric field gradients and quadrupole couplings", "method": {"name": "r²SCAN", "program": "our DFT code", "known_error": "In our tests on 74 crystals, 83 quadrupole couplings of various elements lay typically 10% from the measured ones, and within 25% four times in five, though small ones can be far off."}, "notes": ["The gradients are for atoms at rest. Vzz is the tensor's principal value of largest size. A coupling is the size of eQVzz/h, for the isotope's tabulated quadrupole moment Q (Stone, IAEA, INDC(NDS)-0833, 2021). A site's number counts its element's sites in the structure's order."], "caution": "Some of these results are doubtful; see the notes after them.", "structure": {"cell": {"a": 5.463, "b": 10.586, "c": 4.029}, "sites": [["Pd", "2a", 0, 0, 0], ["Pd", "4g", 0.0987, 0.2688, 0], ["Pd", "4h", 0.1878, 0.6046, 0.5], ["Ga", "2c", 0, 0.5, 0], ["Ga", "4h", 0.1514, 0.8541, 0.5]], "relaxed_in": "r²SCAN", "starting_structure": "a calculated one from the Materials Project"}, "values": {"sites": {"Pd1": {"Vzz_1e21_V_per_m2": -6.68, "asymmetry": 0.37, "isotope": "105Pd", "quadrupole_coupling_size_MHz": 107, "highest_NQR_line_MHz": 31.1}, "Pd2": {"Vzz_1e21_V_per_m2": -6.2, "asymmetry": 0.47, "isotope": "105Pd", "quadrupole_coupling_size_MHz": 99.0, "highest_NQR_line_MHz": 28.6}, "Pd3": {"Vzz_1e21_V_per_m2": -4.21, "asymmetry": 0.13, "isotope": "105Pd", "quadrupole_coupling_size_MHz": 67.2, "highest_NQR_line_MHz": 20.1}, "Ga1": {"Vzz_1e21_V_per_m2": 5.72, "asymmetry": 0.79, "Vzz_axis": "at 57° to its shortest bond (to Pd)", "isotope": "69Ga", "quadrupole_coupling_size_MHz": 23.6, "highest_NQR_line_MHz": 13.0}, "Ga2": {"Vzz_1e21_V_per_m2": 3.93, "asymmetry": 0.19, "Vzz_axis": "at 52° to its shortest bond (to Pd)", "isotope": "69Ga", "quadrupole_coupling_size_MHz": 16.3, "highest_NQR_line_MHz": 8.17}}}, "ground_state": {"method": "r²SCAN", "program": "our DFT code", "energy_above_hull_meV_per_atom": 13, "magnetic_order": "none"}, "notes_on_the_results": {"notes": ["By Löwdin's projections, Ga1's p orbital along the axis of Vzz holds 0.68 electrons, and the two across it 0.79 each on average; Ga2's p orbital along the axis of Vzz holds 0.67 electrons, and the two across it 0.73 each on average. These counts move charge from anions to cations, so they compare only between sites with like neighbours, and to about 0.03 electron. In our tests an imbalance of under 0.2 electron followed the gradient poorly.", "The gradient at Pd1, Pd2 and Pd3 is what is left of large parts that cancel. In our repeats of gradients over 0.3 × 10²¹ V/m² that passed our other checks, our DFT code's and VASP's sizes differed by over a quarter at 3 of 36 sites of Pd and 12 of 55 of Pt.", "At Pd1, Pd2 and Pd3, a coarser mesh of k-points may change the gradient by up to a quarter, or by 0.04 × 10²¹ V/m² where it is small.", "The remaining notes are on the crystal's structure and ground state.", "Learned potentials relaxed some other structures of this formula and put them higher, and DFT didn't calculate them, so one may still be lower."]}, "run_times": {"this_property": ["Our DFT code, r²SCAN single point with electric field gradients, 2 runs (16 atoms): 14 s (378 k-points) and 27 s (768 k-points) on 16 vCPUs (AMD EPYC).", "Our DFT code, r²SCAN single point (16 atoms, 378 k-points): 19 s on 16 vCPUs (AMD EPYC).", "Together these used 16 vCPU-minutes."]}}